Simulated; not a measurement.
{"title": "Electromigration barriers: the Ta adatom on TaSi2(10-10)", "crystal": {"formula": "TaSi2", "structure": "C40", "space group": "P6_222 (180)", "r²SCAN conventional cell's edges in Å, and its angles": [4.777, 4.777, 6.557, 90.0, 90.0, 120.0]}, "face": "A bare cut whose top atoms have shifted to the lowest form that was found within its own cell, 0.13 J/m² under the relaxed ideal cut in r²SCAN. The learned potentials PET-MAD and PET-OMat proposed such forms, and DFT relaxed their lowest few. Such a form can have a whole layer shifted, or two atoms exchanged. There was no search for a wider reconstruction or for segregation. It has Si outermost. The face was chosen before that search, among relaxed ideal cuts. Of this plane's 6 cuts this was the lowest in r²SCAN, at the exact composition. Those cuts are all between whole layers. A face with only part of its top layer wasn't among them, and can be lower.", "method": "Plane-wave PAW DFT, in a periodic slab of 126 atoms, 9.1 Å thick, with its lowest layers held, about 15 Å of vacuum and a dipole correction, at the perfect crystal's lattice at 0 K, with no spin–orbit coupling or zero-point energy. The learned potential PET-MAD proposed the starting structures, and gives none of the values. Structures and vibrations are r²SCAN's, without spin, with 0.25 eV of Gaussian smearing and k-points about 0.23 Å⁻¹ apart. Energies are single points on an interpolated mesh that is twice as fine, extrapolated from 0.15 eV of smearing to none, each with a search for lower electronic and magnetic states at 0.39 Å⁻¹. PBEsol and RPBE take those structures, scaled to their own volumes of the crystal. The smooth cutoff's middle is 360 eV in r²SCAN and 360 eV in the others. In our usual cell, of 84 sites, the defect came too near its own image, so the whole search was repeated in this wider one. The runs below include every cell's, and our tests of size began from the usual cells. The chemical potentials come from a bulk cell of 162 sites.", "lab_check": "This method missed its lab check. The main method differed from 11 measured barriers of a metal's own adatom, on faces of Al, Cu, Ir, Rh and W, by 22% on average (9 too high), and gave no value for 1 more. Our limit for passing is 20%. Vacancies, formation energies and compounds' faces are unchecked.", "our_tests": "In r²SCAN, on pure metals, larger slabs moved 47 defects' easiest barriers on average by 5% of their mean size (0.29 eV at most, and 8 by over 10%), their formation energies by 10% (0.22 eV, and 22), and 39 activation energies by 4% (0.28 eV, and 7). Denser k-points moved barriers and activation energies by under 1% on average, and δD's prefactor by up to twofold. Compounds' faces weren't tested so. A search can miss a lower form or route. ", "about": "As this defect travels it carries 1 Ta atom with it. A migration barrier is the highest saddle of the lowest route found on which the defect advances without end, over the lowest form that has the same atoms, which needn't lie on that route. How much it carries depends on its number too, so the activation energy adds its formation energy, with atoms taken from or given to the bulk. That is an effective energy at 300 °C, with the chemical potentials that the bulk's single defects set at the exact composition. δD is its number per area in equilibrium, with its vibrations' entropy, times its diffusion coefficient and an atom's volume, on a terrace with no steps or thermal expansion. Neither δD nor the activation energy is given where it forms for under 0.15 eV in this slab, since a face with so cheap a defect wouldn't stay in this form. Rates are from classical harmonic transition-state theory, with the forms in equilibrium with each other, and are poor for barriers under about 0.15 eV. All methods use r²SCAN's vibrations of all the free atoms, in which any mode under 1.0 THz counts as that, but for a saddle's unstable one. Diffusion is that of a walk on the listed hops. A hop with no prefactor of its own takes that of r²SCAN's limiting one, and a form with no vibrations of its own takes the entropy of r²SCAN's lowest. The walk's count of parallel paths can be threefold off. The temperatures stand for a working chip, an accelerated test and the hottest step in making its wiring, at zero pressure. The current's force isn't calculated here. Lengths are in Å, volumes in Å³, charges in e and moments in μB. Directions have three indices. Bader charges are rough, and are left out where the program found their basins unstable. In r²SCAN the Ta adatom on (10-10) rests at 0 K as Ta on Si's site and Si adatom, which is 0.55 eV lower, and its barrier counts from there.", "search": {"about": "The potential tried the extra atom's hops, alone and in exchange with a neighbour. The defect could have at most two further misplaced atoms or empty sites, within about 5 Å, and no deeper than 1.6 Å. It sought no saddle over 7 eV. r²SCAN screened the likely hops by single points, and refined the lowest routes by climbing-image elastic bands.", "on the potential": {"forms": 41, "elastic bands": 1280}, "in r²SCAN": {"single points": 57, "relaxations": 15, "elastic bands": 22}}, "supercell": [[14.3298, 0.0, 0.0], [4.7766, 13.1139, 0.0], [0.0, 0.0, 24.0]], "top layers of the clean face, in r²SCAN": {"Si": {"mean Bader charge": -0.34}}, "forms, with energies over each method's lowest": [{"form": 1, "energy, eV": {"r²SCAN": 0.0, "PBEsol": 0.0, "RPBE": 0.0}, "in r²SCAN": {"parts": [{"part": "Ta on Si's site", "site's depth under the top": 0.0, "neighbours": {"Si": "1 at 2.47, 2 at 2.54, 1 at 2.58, 1 at 2.62", "Ta": "1 at 3.02, 1 at 3.09"}, "Bader charge": 0.77}, {"part": "Si adatom", "height over the top": -0.1, "straight beneath": "Si, 2.9 down", "neighbours": {"Ta": "1 at 2.47, 1 at 2.66, 1 at 2.72, 1 at 2.88", "Si": "1 at 2.56, 1 at 2.90"}, "Bader charge": -0.52}], "the parts' distances from each other, from an antisite's lattice site": [2.42], "structure": {"elements, in order": "Si36Ta18Si54Ta19", "positions": [[2.3883, 1.0928, 6.5], [1.2533, 3.2785, 7.1553], [3.5233, 5.4641, 7.1553], [15.5831, 5.4641, 8.4659], [3.5233, 3.2785, 8.4659], [2.3883, 1.0928, 9.1212], [7.1649, 1.0928, 6.5], [6.0299, 3.2785, 7.1553], [8.2999, 5.4641, 7.1553], [6.0299, 5.4641, 8.4659], [8.2999, 3.2785, 8.4659], [7.1649, 1.0928, 9.1212], [7.1649, 7.6497, 6.5], [6.0299, 9.8354, 7.1553], [8.2999, 12.021, 7.1553], [6.0299, 12.021, 8.4659], [8.2999, 9.8354, 8.4659], [7.1649, 7.6497, 9.1212], [11.9415, 1.0928, 6.5], [10.8065, 3.2785, 7.1553], [13.0765, 5.4641, 7.1553], [10.8065, 5.4641, 8.4659], [13.0765, 3.2785, 8.4659], [11.9415, 1.0928, 9.1212], [11.9415, 7.6497, 6.5], [10.8065, 9.8354, 7.1553], [13.0765, 12.021, 7.1553], [10.8065, 12.021, 8.4659], [13.0765, 9.8354, 8.4659], [11.9415, 7.6497, 9.1212], [16.7181, 7.6497, 6.5], [15.5831, 9.8354, 7.1553], [17.8531, 12.021, 7.1553], [15.5831, 12.021, 8.4659], [17.8531, 9.8354, 8.4659], [16.7181, 7.6497, 9.1212], [14.3298, 1.0928, 7.8106], [3.5825, 5.4641, 9.8789], [1.1942, 3.2785, 9.8789], [4.7766, 1.0928, 7.8106], [8.3591, 5.4641, 9.8789], [5.9708, 3.2785, 9.8789], [4.7766, 7.6497, 7.8106], [8.3591, 12.021, 9.8789], [5.9708, 9.8354, 9.8789], [9.5532, 1.0928, 7.8106], [13.1357, 5.4641, 9.8789], [10.7474, 3.2785, 9.8789], [9.5532, 7.6497, 7.8106], [13.1357, 12.021, 9.8789], [10.7474, 9.8354, 9.8789], [14.3298, 7.6497, 7.8106], [17.9123, 12.021, 9.8789], [15.524, 9.8354, 9.8789], [14.3319, 1.0901, 10.5674], [3.6439, 3.2832, 11.3026], [15.4759, 5.454, 11.3046], [3.6539, 5.4703, 12.5916], [15.4567, 3.2593, 12.6271], [14.3129, 1.0866, 13.2108], [2.3163, 1.1533, 14.7133], [3.7103, 5.5721, 15.3047], [4.7829, 1.0912, 10.5521], [8.4261, 3.2857, 11.3194], [5.9253, 5.451, 11.3081], [8.4209, 5.4758, 12.5989], [5.9335, 3.2731, 12.7383], [4.7686, 1.117, 13.1297], [7.1147, 1.141, 14.7333], [4.7624, 1.0945, 15.6273], [8.4118, 5.5199, 15.3103], [4.7777, 7.6538, 10.5513], [8.4111, 9.8481, 11.3114], [5.9106, 12.0077, 11.3162], [8.4238, 12.0319, 12.6047], [5.912, 9.8273, 12.7407], [4.7658, 7.6463, 13.1287], [7.1178, 7.6901, 14.7111], [4.7793, 7.7166, 15.6141], [8.419, 12.0638, 15.3011], [9.5638, 1.093, 10.5564], [13.1737, 3.2761, 11.3023], [10.6956, 5.4416, 11.318], [13.198, 5.4669, 12.6014], [10.6991, 3.2633, 12.7647], [9.5348, 1.0928, 13.1282], [12.0157, 1.034, 14.7692], [9.5998, 1.0644, 15.5814], [13.1252, 5.568, 15.3238], [9.5561, 7.6514, 10.5519], [13.1876, 9.8429, 11.3096], [10.6966, 12.0059, 11.3139], [13.1928, 12.0306, 12.5961], [10.6984, 9.8284, 12.7411], [9.5368, 7.6586, 13.1264], [11.8738, 7.7002, 14.6967], [9.536, 7.6676, 15.6204], [13.1852, 12.0668, 15.3021], [14.3319, 7.6521, 10.5571], [3.6334, 9.8406, 11.3053], [15.4786, 11.9995, 11.311], [17.9755, 12.0191, 12.6157], [15.4583, 9.8162, 12.7245], [14.3123, 7.6376, 13.1485], [16.6395, 7.6639, 14.7323], [14.3109, 7.6643, 15.6426], [17.9712, 11.9447, 15.4092], [15.4281, 3.2491, 15.5313], [2.3818, 1.0892, 11.9539], [15.5699, 5.4231, 14.0101], [3.5367, 3.297, 14.0069], [7.1502, 1.0995, 11.9512], [6.0195, 5.5179, 13.9772], [8.345, 3.2623, 14.0118], [7.1579, 7.6612, 11.9449], [5.9949, 12.0817, 14.0262], [8.3352, 9.8176, 14.0015], [11.93, 1.0901, 11.9804], [10.7729, 5.5256, 13.9859], [13.1618, 3.2782, 14.0262], [11.9314, 7.6543, 11.9429], [10.7783, 12.0831, 13.9835], [13.1084, 9.8189, 14.003], [16.7115, 7.6542, 11.9595], [15.5313, 12.0493, 13.9658], [17.8633, 9.8003, 13.9909], [14.3256, 1.0567, 15.8303]]}}}, {"form": 2, "energy, eV": {"r²SCAN": 0.41, "PBEsol": 0.38, "RPBE": 0.42}, "in r²SCAN": {"parts": [{"part": "Ta on Si's site", "site's depth under the top": 0.9}, {"part": "Si adatom", "height over the top": -0.39, "straight beneath": "Si, 2.6 down", "neighbours": {"Si": "1 at 2.55, 1 at 2.60, 1 at 3.18", "Ta": "1 at 2.55, 1 at 2.62, 1 at 2.63, 1 at 2.66"}}], "the parts' distances from each other, from an antisite's lattice site": [2.43]}}, {"form": 3, "energy, eV": {"r²SCAN": 0.49, "PBEsol": 0.66, "RPBE": 0.53}, "in r²SCAN": {"parts": [{"part": "Ta on Si's site", "site's depth under the top": 0.9}, {"part": "Si adatom", "height over the top": 0.32, "straight beneath": "no atom", "neighbours": {"Si": "1 at 2.42", "Ta": "1 at 2.63, 1 at 2.64, 1 at 2.67"}}], "the parts' distances from each other, from an antisite's lattice site": [2.97]}}, {"form": 4, "energy, eV": {"r²SCAN": 0.55, "PBEsol": 0.5, "RPBE": 0.58}, "in r²SCAN": {"parts": [{"part": "Ta adatom", "height over the top": 0.0, "straight beneath": "Si, 2.9 down", "neighbours": {"Ta": "1 at 2.66, 1 at 2.78, 1 at 2.95", "Si": "1 at 2.68, 1 at 2.72, 1 at 2.84, 1 at 2.92, 1 at 3.15"}}]}}, {"form": 5, "energy, eV": {"r²SCAN": 0.56, "PBEsol": 0.39, "RPBE": 0.58}, "in r²SCAN": {"parts": [{"part": "Si vacancy", "site's depth under the top": 0.0}, {"part": "Si adatom", "height over the top": -0.46, "straight beneath": "Si, 2.6 down", "neighbours": {"Si": "1 at 2.42, 1 at 2.58, 1 at 2.94", "Ta": "1 at 2.56, 1 at 2.63, 1 at 2.71"}}, {"part": "Ta adatom", "height over the top": 0.01, "straight beneath": "Si, 2.9 down", "neighbours": {"Ta": "1 at 2.67, 1 at 2.78, 1 at 2.95", "Si": "1 at 2.69, 2 at 2.77, 1 at 2.93, 1 at 3.13"}}], "the parts' distances from each other": [2.3, 4.2, 4.55]}}, {"form": 6, "energy, eV": {"r²SCAN": 0.7, "PBEsol": 0.87, "RPBE": 0.71}, "in r²SCAN": {"parts": [{"part": "Si vacancy", "site's depth under the top": 0.0}, {"part": "Si adatom", "height over the top": 0.66, "straight beneath": "no atom", "neighbours": {"Si": "1 at 2.25", "Ta": "1 at 2.49, 1 at 2.78, 1 at 2.83"}}, {"part": "Ta adatom", "height over the top": -0.61, "straight beneath": "no atom", "neighbours": {"Si": "1 at 2.45, 1 at 2.47, 1 at 2.49, 1 at 2.58, 1 at 2.63", "Ta": "1 at 2.82, 1 at 2.84"}}], "the parts' distances from each other": [4.07, 3.89, 2.49], "other atoms far off any site, with that distance": [["Si", 0.8], ["Si", 0.69]]}}, {"form": 7, "energy, eV": {"r²SCAN": 0.86, "PBEsol": 0.69, "RPBE": 0.82}, "in r²SCAN": {"parts": [{"part": "Si vacancy", "site's depth under the top": 0.0}, {"part": "Ta on Si's site", "site's depth under the top": 0.9}, {"part": "Si adatom", "height over the top": -0.45, "straight beneath": "Si, 2.6 down", "neighbours": {"Si": "1 at 2.43, 1 at 2.60, 1 at 2.94", "Ta": "1 at 2.55, 1 at 2.66, 1 at 2.68"}}, {"part": "Si adatom", "height over the top": -0.43, "straight beneath": "Si, 2.6 down", "neighbours": {"Si": "1 at 2.50, 1 at 2.58, 1 at 3.12", "Ta": "1 at 2.62, 1 at 2.63, 1 at 2.66, 1 at 2.67"}}], "the parts' distances from each other, from an antisite's lattice site": [2.6, 2.35, 4.06, 4.09, 2.29, 4.62]}}, {"form": 8, "energy, eV": {"r²SCAN": 0.99, "PBEsol": 1.11, "RPBE": 0.99}, "in r²SCAN": {"parts": [{"part": "Si vacancy", "site's depth under the top": 0.0}, {"part": "Si adatom", "height over the top": 0.67, "straight beneath": "no atom", "neighbours": {"Si": "1 at 2.28", "Ta": "1 at 2.47, 1 at 2.78, 1 at 2.79"}}, {"part": "Ta adatom", "height over the top": -0.57, "straight beneath": "no atom", "neighbours": {"Si": "1 at 2.44, 1 at 2.47, 1 at 2.55, 1 at 2.64", "Ta": "1 at 2.72, 1 at 2.93"}}], "the parts' distances from each other": [3.81, 1.7, 2.47]}}, {"form": 9, "energy, eV": {"r²SCAN": 0.99, "PBEsol": 1.05, "RPBE": 0.91}, "in r²SCAN": {"parts": [{"part": "Si vacancy", "site's depth under the top": 0.0}, {"part": "Si adatom", "height over the top": 0.96, "straight beneath": "no atom", "neighbours": {"Si": "1 at 2.21", "Ta": "1 at 2.40, 1 at 2.94, 1 at 3.01"}}, {"part": "Ta adatom", "height over the top": -0.1, "straight beneath": "Si, 2.8 down", "neighbours": {"Si": "1 at 2.40, 1 at 2.54, 1 at 2.69, 1 at 2.82, 1 at 3.08", "Ta": "1 at 2.71, 1 at 2.87, 1 at 2.95"}}], "the parts' distances from each other": [4.22, 4.34, 2.4]}}, {"form": 10, "energy, eV": {"r²SCAN": 1.02, "PBEsol": 1.1, "RPBE": 0.98}, "in r²SCAN": {"parts": [{"part": "Si vacancy", "site's depth under the top": 0.0}, {"part": "Si adatom", "height over the top": 1.21, "straight beneath": "Ta, 2.9 down", "neighbours": {"Si": "1 at 2.32", "Ta": "1 at 2.48, 1 at 2.88"}}, {"part": "Ta adatom", "height over the top": 0.1, "straight beneath": "Si, 3.0 down", "neighbours": {"Si": "1 at 2.48, 1 at 2.68, 1 at 2.74, 1 at 3.01, 1 at 3.04, 1 at 3.24", "Ta": "1 at 2.75, 1 at 2.77, 1 at 3.09"}}], "the parts' distances from each other": [3.09, 4.1, 2.48]}}, {"form": 11, "energy, eV": {"r²SCAN": 1.05, "PBEsol": 1.25, "RPBE": 1.03}, "in r²SCAN": {"parts": [{"part": "Si vacancy", "site's depth under the top": 0.0}, {"part": "Si adatom", "height over the top": 0.63, "straight beneath": "no atom", "neighbours": {"Si": "1 at 2.26", "Ta": "1 at 2.49, 2 at 2.76"}}, {"part": "Ta adatom", "height over the top": -0.65, "straight beneath": "no atom", "neighbours": {"Si": "1 at 2.49, 2 at 2.54, 1 at 2.64", "Ta": "1 at 2.74, 1 at 2.91"}}], "dumbbell": "Ta and Si share Si's site, 2.54 Å apart.", "the parts' distances from each other": [3.81, 1.81, 2.49], "other atoms far off any site, with that distance": [["Si", 1.76]]}}, {"form": 12, "energy, eV": {"r²SCAN": 1.27, "PBEsol": 1.4, "RPBE": 1.22}, "in r²SCAN": {"parts": [{"part": "Si vacancy", "site's depth under the top": 0.0}, {"part": "Si adatom", "height over the top": 0.7, "straight beneath": "no atom", "neighbours": {"Si": "1 at 2.26", "Ta": "1 at 2.47, 1 at 2.78, 1 at 2.90"}}, {"part": "Ta adatom", "height over the top": -0.66, "straight beneath": "no atom", "neighbours": {"Si": "1 at 2.43, 2 at 2.47, 1 at 2.61", "Ta": "1 at 2.67, 1 at 2.96"}}], "the parts' distances from each other": [3.17, 1.63, 2.47], "other atoms far off any site, with that distance": [["Si", 0.65]]}}, {"form": 13, "energy, eV": {"r²SCAN": 1.48, "PBEsol": 1.58, "RPBE": 1.4}, "in r²SCAN": {"parts": [{"part": "Si vacancy", "site's depth under the top": 0.0}, {"part": "Si adatom", "height over the top": 1.1, "straight beneath": "Ta, 2.7 down", "neighbours": {"Si": "1 at 2.33", "Ta": "1 at 2.54, 1 at 2.72"}}, {"part": "Ta adatom", "height over the top": 0.04, "straight beneath": "Si, 2.9 down", "neighbours": {"Si": "1 at 2.54, 1 at 2.73, 1 at 2.88, 1 at 2.90, 1 at 2.96", "Ta": "1 at 2.63, 1 at 2.92, 1 at 2.95"}}], "the parts' distances from each other": [2.94, 2.79, 2.54]}}, {"form": 14, "energy, eV": {"PBEsol": 1.66, "RPBE": 1.49}, "in r²SCAN": {"parts": [{"part": "Ta adatom", "height over the top": -0.66, "straight beneath": "no atom", "neighbours": {"Si": "1 at 2.43, 1 at 2.47, 1 at 2.50, 1 at 2.62", "Ta": "1 at 2.67, 1 at 2.95"}}], "other atoms far off any site, with that distance": [["Si", 0.94], ["Si", 0.62]]}}, {"form": 15, "energy, eV": {"r²SCAN": 1.7, "PBEsol": 1.73, "RPBE": 1.53}, "in r²SCAN": {"parts": [{"part": "Ta adatom", "height over the top": 0.8, "straight beneath": "no atom", "neighbours": {"Si": "1 at 2.50, 1 at 2.52, 1 at 2.58, 1 at 2.63", "Ta": "1 at 2.58"}}]}}], "hops, with energies likewise": [{"hop": 1, "from form": 3, "to form": 2, "moves": ["Si goes 1.24 Å"], "saddle, eV": {"r²SCAN": 0.57, "PBEsol": 0.59, "RPBE": 0.54}}, {"hop": 2, "from form": 6, "to form": 9, "moves": ["Ta goes 0.92 Å"], "saddle, eV": {"r²SCAN": 1.03, "PBEsol": 1.11, "RPBE": 0.94}}, {"hop": 3, "from form": 9, "to form": 10, "moves": ["Si goes 1.4 Å"], "saddle, eV": {"r²SCAN": 1.12, "PBEsol": 1.21, "RPBE": 1.05}}, {"hop": 4, "from form": 2, "to form": 7, "moves": ["Si goes 2.62 Å, from Si's site to off the sites"], "saddle, eV": {"r²SCAN": 1.17, "PBEsol": 1.04, "RPBE": 1.09}}, {"hop": 5, "from form": 6, "to form": 3, "moves": ["Si goes 1.96 Å, from Si's site to Si's site", "Ta goes 1.64 Å, from off the sites to Si's site"], "saddle, eV": {"r²SCAN": 1.15, "PBEsol": 1.28, "RPBE": 1.12}}, {"hop": 6, "from form": 8, "to form": 11, "moves": ["Si goes 1.61 Å, from Si's site to off the sites"], "saddle, eV": {"r²SCAN": 1.19, "PBEsol": 1.34, "RPBE": 1.18}}, {"hop": 7, "from form": 4, "to form": 5, "moves": ["Si goes 2.31 Å, from Si's site to off the sites"], "saddle, eV": {"r²SCAN": 1.23, "PBEsol": 1.08, "RPBE": 1.16}}, {"hop": 8, "from form": 5, "to form": 10, "moves": ["Si goes 2.86 Å"], "saddle, eV": {"r²SCAN": 1.24, "PBEsol": 1.09, "RPBE": 1.14}}, {"hop": 9, "from form": 1, "to form": 8, "moves": ["Ta goes 1.81 Å, from Si's site to off the sites", "Si goes 1.59 Å"], "saddle, eV": {"r²SCAN": 1.34, "PBEsol": 1.36, "RPBE": 1.3}}, {"hop": 10, "from form": 1, "to form": 12, "moves": ["Ta goes 1.75 Å, from Si's site to off the sites", "Si goes 1.54 Å"], "saddle, eV": {"r²SCAN": 1.44, "RPBE": 1.38}}, {"hop": 11, "from form": 1, "to form": 7, "moves": ["Si goes 2.42 Å, from Si's site to off the sites", "Ta goes 2.4 Å, from Si's site to Si's site"], "saddle, eV": {"r²SCAN": 1.51, "PBEsol": 1.41, "RPBE": 1.4}, "r²SCAN Vineyard prefactor from form 1, THz": 110.0}, {"hop": 12, "from form": 11, "to form": 3, "moves": ["Si goes 2.54 Å, from off the sites to Si's site", "Ta goes 1.45 Å, from off the sites to Si's site"], "saddle, eV": {"r²SCAN": 1.48, "PBEsol": 1.64, "RPBE": 1.42}, "r²SCAN Vineyard prefactor from form 1, THz": 56.0}, {"hop": 13, "from form": 4, "to form": 14, "moves": ["Ta goes 1.43 Å", "Si goes 1.04 Å, from Si's site to off the sites"], "saddle, eV": {"r²SCAN": 1.7, "PBEsol": 1.68, "RPBE": 1.61}}, {"hop": 14, "from form": 13, "to form": 4, "moves": ["Si goes 2.89 Å, from off the sites to Si's site"], "saddle, eV": {"r²SCAN": 1.67, "PBEsol": 1.65, "RPBE": 1.56}}, {"hop": 15, "from form": 12, "to form": 13, "moves": ["Ta goes 1.55 Å", "Si goes 1.47 Å"], "saddle, eV": {"r²SCAN": 1.92, "PBEsol": 1.97, "RPBE": 1.78}}, {"hop": 16, "from form": 1, "to form": 15, "moves": ["Si goes 2.1 Å, from off the sites to Si's site", "Ta goes 2.0 Å, from Si's site to off the sites"], "saddle, eV": {"r²SCAN": 1.98, "PBEsol": 1.98, "RPBE": 1.8}}, {"hop": 17, "from form": 15, "to form": 4, "moves": ["Ta goes 2.77 Å", "Si swings aside and back"], "saddle, eV": {"r²SCAN": 2.19, "PBEsol": 2.2, "RPBE": 2.04}, "r²SCAN Vineyard prefactor from form 1, THz": 6.0}, {"hop": 18, "from form": 12, "to form": 14, "moves": ["Si goes 3.78 Å"], "saddle, eV": {"r²SCAN": 2.25, "PBEsol": 2.35, "RPBE": 2.11}}], "directions": {"along [010]": {"the hops in one period of r²SCAN's route, each in some orientation and sense": [11, 4, 1, 12, 6, 9], "limiting hop": {"r²SCAN": 11, "PBEsol": 12, "RPBE": 12}, "migration barrier, eV": {"r²SCAN": 1.51, "PBEsol": 1.64, "RPBE": 1.42, "spread": "0.22 eV, or 14% of their mean size"}, "each method's limiting saddle over the plain Ta adatom on (10-10), eV": {"r²SCAN": 0.95, "PBEsol": 1.14, "RPBE": 0.85}, "activation energy, with its formation, eV": {"r²SCAN": 3.23, "PBEsol": 3.19, "RPBE": 2.96, "spread": "0.27 eV, or 9% of their mean size"}, "rates": {"r²SCAN unstable mode, i THz": 1.9, "r²SCAN Vineyard prefactor from form 1, in the fixed cell, THz": 110.0, "prefactor in a method with another limiting hop or lowest form, from r²SCAN's vibrations of those, as used, THz": {"PBEsol": 56.0, "RPBE": 56.0}, "log10 of the passages over one such saddle each way, per second, over the number of defects in the lowest form": {"100 °C": {"r²SCAN": -6.3, "PBEsol": -8.4, "RPBE": -5.4, "spread": 3.0}, "300 °C": {"r²SCAN": 0.8, "PBEsol": -0.7, "RPBE": 1.3, "spread": 2.0}, "400 °C": {"r²SCAN": 2.8, "PBEsol": 1.5, "RPBE": 3.1, "spread": 1.6}}}, "log10 of the defect's own diffusion coefficient at 300 °C, in cm²/s": {"r²SCAN": -14.2, "PBEsol": -15.3, "RPBE": -13.5}, "log10 of δD, in cm³/s": {"100 °C": {"r²SCAN": -52.1, "PBEsol": -51.6, "RPBE": -48.7, "spread": 3.4}, "300 °C": {"r²SCAN": -37.0, "PBEsol": -36.6, "RPBE": -34.7, "spread": 2.3}, "400 °C": {"r²SCAN": -32.8, "PBEsol": -32.4, "RPBE": -30.9, "spread": 1.9}}, "limiting saddle, in r²SCAN": {"moving atoms": [{"element": "Si", "off the straight line": 0.12, "neighbours": {"Si": "1 at 2.39, 1 at 2.56, 1 at 2.78", "Ta": "1 at 2.55, 1 at 2.79, 1 at 2.80, 1 at 3.06"}, "Bader charge": -0.45}, {"element": "Ta", "off the straight line": 0.23, "neighbours": {"Si": "1 at 2.50, 1 at 2.54, 1 at 2.62, 1 at 2.80, 1 at 3.01", "Ta": "1 at 2.66"}, "Bader charge": 0.86}], "structure": {"elements, in order": "Si36Ta18Si54Ta19", "positions": [[2.3883, 1.0928, 6.5], [1.2533, 3.2785, 7.1553], [3.5233, 5.4641, 7.1553], [15.5831, 5.4641, 8.4659], [3.5233, 3.2785, 8.4659], [2.3883, 1.0928, 9.1212], [7.1649, 1.0928, 6.5], [6.0299, 3.2785, 7.1553], [8.2999, 5.4641, 7.1553], [6.0299, 5.4641, 8.4659], [8.2999, 3.2785, 8.4659], [7.1649, 1.0928, 9.1212], [7.1649, 7.6497, 6.5], [6.0299, 9.8354, 7.1553], [8.2999, 12.021, 7.1553], [6.0299, 12.021, 8.4659], [8.2999, 9.8354, 8.4659], [7.1649, 7.6497, 9.1212], [11.9415, 1.0928, 6.5], [10.8065, 3.2785, 7.1553], [13.0765, 5.4641, 7.1553], [10.8065, 5.4641, 8.4659], [13.0765, 3.2785, 8.4659], [11.9415, 1.0928, 9.1212], [11.9415, 7.6497, 6.5], [10.8065, 9.8354, 7.1553], [13.0765, 12.021, 7.1553], [10.8065, 12.021, 8.4659], [13.0765, 9.8354, 8.4659], [11.9415, 7.6497, 9.1212], [16.7181, 7.6497, 6.5], [15.5831, 9.8354, 7.1553], [17.8531, 12.021, 7.1553], [15.5831, 12.021, 8.4659], [17.8531, 9.8354, 8.4659], [16.7181, 7.6497, 9.1212], [14.3298, 1.0928, 7.8106], [3.5825, 5.4641, 9.8789], [1.1942, 3.2785, 9.8789], [4.7766, 1.0928, 7.8106], [8.3591, 5.4641, 9.8789], [5.9708, 3.2785, 9.8789], [4.7766, 7.6497, 7.8106], [8.3591, 12.021, 9.8789], [5.9708, 9.8354, 9.8789], [9.5532, 1.0928, 7.8106], [13.1357, 5.4641, 9.8789], [10.7474, 3.2785, 9.8789], [9.5532, 7.6497, 7.8106], [13.1357, 12.021, 9.8789], [10.7474, 9.8354, 9.8789], [14.3298, 7.6497, 7.8106], [17.9123, 12.021, 9.8789], [15.524, 9.8354, 9.8789], [14.3278, 1.0819, 10.5451], [3.6587, 3.2786, 11.3135], [15.4864, 5.4653, 11.2916], [3.6317, 5.4454, 12.6186], [15.4829, 3.2887, 12.5922], [14.3068, 1.0962, 13.0905], [2.0455, 1.1624, 14.7354], [3.6878, 5.5373, 15.3099], [4.7919, 1.0866, 10.5517], [8.4054, 3.2716, 11.3216], [5.9193, 5.437, 11.323], [8.4213, 5.4563, 12.6174], [5.9299, 3.2565, 12.7939], [4.732, 1.1177, 13.1304], [7.119, 1.1498, 14.7764], [4.71, 1.0917, 15.5798], [8.3835, 5.5445, 15.3147], [4.7785, 7.6491, 10.5473], [8.407, 9.8474, 11.3178], [5.9087, 12.001, 11.3284], [8.3928, 12.0335, 12.609], [5.9201, 9.8102, 12.7472], [4.7774, 7.6125, 13.11], [7.0988, 7.6881, 14.7074], [4.7571, 7.6873, 15.5988], [8.3898, 12.048, 15.3057], [9.5619, 1.0903, 10.5716], [13.1917, 3.2602, 11.2502], [10.6929, 5.4811, 11.2833], [13.1924, 5.5203, 12.5643], [10.7073, 3.2967, 12.5766], [9.5874, 1.0797, 13.1688], [11.0247, 2.576, 15.0123], [9.4863, 0.9043, 15.7474], [13.1289, 5.6446, 15.3266], [9.5439, 7.6606, 10.5497], [13.1955, 9.8485, 11.3114], [10.6945, 12.007, 11.3172], [13.2094, 12.0262, 12.6352], [10.6899, 9.8367, 12.7452], [9.5393, 7.641, 13.1308], [11.8295, 7.6864, 14.6929], [9.525, 7.6768, 15.6297], [13.0981, 11.9695, 15.3043], [14.3286, 7.6589, 10.554], [3.6308, 9.8399, 11.3046], [15.473, 11.9908, 11.3294], [17.9477, 12.0165, 12.6608], [15.4745, 9.8479, 12.7647], [14.3226, 7.6379, 13.1386], [16.6293, 7.6275, 14.7432], [14.2995, 7.7224, 15.6271], [17.9456, 11.829, 15.321], [15.259, 3.117, 15.6061], [2.3651, 1.1, 11.9299], [15.5312, 5.4173, 14.018], [3.4639, 3.237, 14.0571], [7.1517, 1.0845, 11.9777], [6.0049, 5.5121, 13.9925], [8.4778, 3.243, 14.0847], [7.1647, 7.6466, 11.9399], [5.9563, 12.0482, 14.0232], [8.3342, 9.8085, 14.0086], [11.9342, 1.0715, 11.9608], [10.7828, 5.4563, 13.9955], [13.1832, 3.4075, 13.9303], [11.9267, 7.6739, 11.9342], [10.75, 12.0997, 13.9839], [13.1047, 9.7861, 13.995], [16.7114, 7.6543, 11.9551], [15.5758, 12.1074, 14.0499], [17.8836, 9.7165, 13.9774], [13.4504, 1.2337, 15.4326]]}}}, "across [010]": {"the hops in one period of r²SCAN's route, each in some orientation and sense": [17, 14, 15, 10, 16], "limiting hop": {"r²SCAN": 17, "PBEsol": 17, "RPBE": 17}, "migration barrier, eV": {"r²SCAN": 2.19, "PBEsol": 2.2, "RPBE": 2.04, "spread": "0.17 eV, or 8% of their mean size"}, "each method's limiting saddle over the plain Ta adatom on (10-10), eV": {"r²SCAN": 1.64, "PBEsol": 1.7, "RPBE": 1.46}, "activation energy, with its formation, eV": {"r²SCAN": 3.91, "PBEsol": 3.75, "RPBE": 3.57, "spread": "0.34 eV, or 9% of their mean size"}, "rates": {"r²SCAN unstable mode, i THz": 1.6, "r²SCAN Vineyard prefactor from form 1, in the fixed cell, THz": 6.0, "log10 of the passages over one such saddle each way, per second, over the number of defects in the lowest form": {"100 °C": {"r²SCAN": -16.8, "PBEsol": -17.0, "RPBE": -14.7, "spread": 2.3}, "300 °C": {"r²SCAN": -6.5, "PBEsol": -6.6, "RPBE": -5.1, "spread": 1.5}, "400 °C": {"r²SCAN": -3.6, "PBEsol": -3.7, "RPBE": -2.5, "spread": 1.2}}}, "log10 of the defect's own diffusion coefficient at 300 °C, in cm²/s": {"r²SCAN": -20.8, "PBEsol": -21.0, "RPBE": -19.5}, "log10 of δD, in cm³/s": {"100 °C": {"r²SCAN": -62.1, "PBEsol": -59.9, "RPBE": -57.5, "spread": 4.6}, "300 °C": {"r²SCAN": -43.7, "PBEsol": -42.2, "RPBE": -40.7, "spread": 3.0}, "400 °C": {"r²SCAN": -38.6, "PBEsol": -37.3, "RPBE": -36.0, "spread": 2.6}}, "limiting saddle, in r²SCAN": {"moving atoms": [{"element": "Ta", "off the straight line": 0.29, "neighbours": {"Ta": "1 at 2.50", "Si": "1 at 2.55, 1 at 2.59, 1 at 2.62"}, "Bader charge": 0.65}, {"element": "Si", "off the straight line": 0.19, "neighbours": {"Si": "2 at 2.48, 1 at 2.59, 1 at 2.74", "Ta": "1 at 2.59, 1 at 2.86"}, "Bader charge": -0.26}], "structure": {"elements, in order": "Si36Ta18Si54Ta19", "positions": [[2.3883, 1.0928, 6.5], [1.2533, 3.2785, 7.1553], [3.5233, 5.4641, 7.1553], [15.5831, 5.4641, 8.4659], [3.5233, 3.2785, 8.4659], [2.3883, 1.0928, 9.1212], [7.1649, 1.0928, 6.5], [6.0299, 3.2785, 7.1553], [8.2999, 5.4641, 7.1553], [6.0299, 5.4641, 8.4659], [8.2999, 3.2785, 8.4659], [7.1649, 1.0928, 9.1212], [7.1649, 7.6497, 6.5], [6.0299, 9.8354, 7.1553], [8.2999, 12.021, 7.1553], [6.0299, 12.021, 8.4659], [8.2999, 9.8354, 8.4659], [7.1649, 7.6497, 9.1212], [11.9415, 1.0928, 6.5], [10.8065, 3.2785, 7.1553], [13.0765, 5.4641, 7.1553], [10.8065, 5.4641, 8.4659], [13.0765, 3.2785, 8.4659], [11.9415, 1.0928, 9.1212], [11.9415, 7.6497, 6.5], [10.8065, 9.8354, 7.1553], [13.0765, 12.021, 7.1553], [10.8065, 12.021, 8.4659], [13.0765, 9.8354, 8.4659], [11.9415, 7.6497, 9.1212], [16.7181, 7.6497, 6.5], [15.5831, 9.8354, 7.1553], [17.8531, 12.021, 7.1553], [15.5831, 12.021, 8.4659], [17.8531, 9.8354, 8.4659], [16.7181, 7.6497, 9.1212], [14.3298, 1.0928, 7.8106], [3.5825, 5.4641, 9.8789], [1.1942, 3.2785, 9.8789], [4.7766, 1.0928, 7.8106], [8.3591, 5.4641, 9.8789], [5.9708, 3.2785, 9.8789], [4.7766, 7.6497, 7.8106], [8.3591, 12.021, 9.8789], [5.9708, 9.8354, 9.8789], [9.5532, 1.0928, 7.8106], [13.1357, 5.4641, 9.8789], [10.7474, 3.2785, 9.8789], [9.5532, 7.6497, 7.8106], [13.1357, 12.021, 9.8789], [10.7474, 9.8354, 9.8789], [14.3298, 7.6497, 7.8106], [17.9123, 12.021, 9.8789], [15.524, 9.8354, 9.8789], [14.3363, 1.089, 10.5529], [3.6375, 3.2845, 11.3096], [15.4679, 5.4812, 11.216], [3.6567, 5.4666, 12.59], [15.4642, 3.2576, 12.6455], [14.3264, 1.0927, 13.1291], [2.3693, 1.1316, 14.7091], [14.3513, 1.147, 15.6102], [3.5657, 5.495, 15.6083], [4.7825, 1.0952, 10.559], [8.4148, 3.286, 11.3132], [5.9237, 5.4449, 11.3235], [8.4171, 5.4752, 12.6029], [5.915, 3.2768, 12.7553], [4.7557, 1.1114, 13.1502], [7.1168, 1.141, 14.7273], [4.7852, 1.0877, 15.6526], [8.4074, 5.518, 15.2993], [4.7822, 7.6496, 10.5561], [8.4154, 9.8424, 11.3159], [5.9257, 12.0025, 11.3137], [8.4329, 12.0292, 12.6007], [5.9189, 9.8262, 12.7477], [4.7567, 7.6532, 13.1428], [7.1129, 7.6835, 14.711], [4.7533, 7.6718, 15.6196], [8.4286, 12.0698, 15.3148], [9.5612, 1.0935, 10.5583], [13.1858, 3.2781, 11.2973], [10.6956, 5.4493, 11.3165], [13.1946, 5.4569, 12.5847], [10.712, 3.2669, 12.7493], [9.5401, 1.1055, 13.1398], [11.9031, 1.1409, 14.7283], [9.5616, 1.1113, 15.6351], [13.0566, 5.4118, 15.4441], [9.5606, 7.6514, 10.5578], [13.1752, 9.8472, 11.3185], [10.696, 12.0081, 11.3127], [13.2105, 12.0359, 12.5956], [10.6945, 9.8271, 12.7509], [9.5304, 7.6531, 13.1511], [11.9363, 7.6717, 14.8005], [9.55, 7.6494, 15.625], [13.2034, 12.0971, 15.3113], [14.3134, 7.6625, 10.5645], [3.639, 9.8462, 11.3159], [15.4783, 12.0048, 11.3129], [17.9837, 12.03, 12.605], [15.4787, 9.8287, 12.7581], [14.3218, 7.6719, 13.1481], [16.7296, 7.6396, 14.6682], [14.5004, 7.4049, 15.7178], [17.9749, 12.1017, 15.3116], [2.3834, 1.0882, 11.9488], [15.567, 5.4916, 13.8772], [3.5288, 3.3029, 14.0102], [7.1511, 1.0988, 11.9614], [5.9702, 5.5114, 14.025], [8.3328, 3.2704, 14.0024], [7.1539, 7.6522, 11.9513], [6.0179, 12.077, 13.9898], [8.329, 9.8221, 14.0126], [11.9361, 1.0921, 11.9562], [10.7836, 5.5111, 13.985], [13.1494, 3.2572, 14.015], [11.9347, 7.6466, 11.9991], [10.7964, 12.0762, 13.9808], [13.1015, 9.8521, 14.0204], [16.7148, 7.6664, 11.9309], [15.5724, 12.0805, 13.985], [17.8918, 9.8362, 14.0182], [1.0925, 5.0615, 16.339]]}}}}, "in a cell of 84 sites, which isn't used": {"effective formation energy, eV": {"r²SCAN": 1.71, "RPBE": 1.53}, "migration barrier, eV": {"along [010]": {"r²SCAN": 2.04, "PBEsol": 2.08, "RPBE": 1.89}, "across [010]": {"r²SCAN": 2.23, "PBEsol": 2.23, "RPBE": 2.07}}}, "for reference, copper's adatom on (111), calculated alike": {"migration barrier, eV": {"r²SCAN": 0.05, "PBEsol": 0.05, "RPBE": 0.05}, "activation energy, with its formation, eV": {"r²SCAN": 0.94, "PBEsol": 0.99, "RPBE": 0.75}}, "doubts": ["Some of these results are doubtful; see the notes after them."], "notes_on_the_results": {"doubts": ["The potential's search left paths untried or unsettled that might be lower.", "From r²SCAN with 84 sites to r²SCAN with the 126 that are used, its barrier along [010] goes from 2.04 to 1.51 eV. That may come from the cell, or from a form or route that one search missed.", "The search found other magnetic states, lower by up to 0.02 eV in r²SCAN. Their energies are used, but their structures weren't relaxed again. r²SCAN tends to overstate metals' magnetism.", "In r²SCAN the Si adatom on (10-10) forms for under 0.15 eV, so in equilibrium this face wouldn't stay in this form."]}, "run_times": ["r²SCAN relaxation of the crystal, and its stresses in each functional, in the DFT code (9 atoms): 90 s on 16 vCPUs (AMD EPYC).", "r²SCAN relaxation of the clean face in the DFT code (21 atoms): 18 s on 16 vCPUs (Intel Xeon).", "r²SCAN relaxation, 14 runs (84 to 85 atoms): 60 to 141 s each on 16 vCPUs (AMD EPYC, Intel Xeon, Intel Xeon 6975P-C).", "r²SCAN single point, with a search for lower electronic states, in the DFT code, 35 runs (84 to 127 atoms): 20 to 53 s each on one H100.", "PBEsol single point, with a search for lower electronic states, in the DFT code, 46 runs (84 to 85 atoms): 117 to 681 s each on 16 vCPUs (AMD EPYC, AMD EPYC 9755, Intel Xeon).", "RPBE single point, with a search for lower electronic states, in the DFT code, 35 runs (84 to 127 atoms): 15 to 28 s each on one H100.", "r²SCAN vibrations in the DFT code (84 atoms): 6,706 s on 16 vCPUs (Intel Xeon).", "search for forms and paths on a learned potential, 2 runs (85 to 127 atoms): 5,010 to 7,576 s each on 16 vCPUs (AMD EPYC).", "r²SCAN single points on proposed structures in the DFT code, 21 runs (85 to 127 atoms): 8 to 27 s each on one H100.", "r²SCAN climbing-image elastic band in the DFT code, 25 runs (85 atoms): 334 to 2,397 s each on 16 vCPUs (AMD EPYC, AMD EPYC 9755, AMD EPYC 9R45, Intel Xeon, Intel Xeon 6975P-C).", "r²SCAN climbing-image elastic band in the DFT code, 31 runs (85 to 127 atoms): 26 to 80 s each on one H100.", "r²SCAN relaxation, 25 runs (85 to 127 atoms): 10 to 25 s each on one H100.", "r²SCAN single point, with a search for lower electronic states, in the DFT code, 45 runs (85 atoms): 231 to 967 s each on 16 vCPUs (AMD EPYC, Intel Xeon).", "RPBE single point, with a search for lower electronic states, in the DFT code, 45 runs (85 atoms): 129 to 701 s each on 16 vCPUs (AMD EPYC, Intel Xeon).", "r²SCAN vibrations, for some of the atoms, in the DFT code, 29 runs (85 to 127 atoms): 95 to 176 s each on one H100.", "r²SCAN vibrations, for some of the atoms, in the DFT code, 12 runs (85 atoms): 3,008 to 7,399 s each on 16 vCPUs (Intel Xeon).", "PBEsol single point, with a search for lower electronic states, in the DFT code, 34 runs (126 to 127 atoms): 13 to 27 s each on one H100.", "r²SCAN vibrations in the DFT code (126 atoms): 137 s on one H100.", "search for forms and paths on a learned potential (127 atoms): 3,345 s on 32 vCPUs (AMD EPYC)."]}